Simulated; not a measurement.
{"formula": "InGa5As4", "space_group": "R3m", "property": "Seebeck coefficient against doping and temperature", "of": {"carriers": "electrons"}, "method": {"name": "Boltzmann equation at a constant relaxation time, on HSE06's bands with spin–orbit coupling, as our own script fitted them to its levels and r²SCAN's", "program": "The DFT code and BoltzTraP2 26.3.1", "known_error": "In our tests on five undoped semimetals at 300 K, it had the wrong sign in two, and missed the measured coefficients by 8 to 79 μV/K, while it gave another, Fe₂VAl, a false gap of about 1 eV. In later tests with the DFT code on ScAs and WSi₂, whose bands overlap by over 1 eV, it had the right signs, and missed their small coefficients by up to 7 μV/K. Our only test on a doped crystal whose bands overlap by over 0.1 eV in r²SCAN was Cu₃SbSe₄, which is really a semiconductor, and there it missed measured coefficients by up to 370 μV/K. Our checks add no k-points between the lines that a note describes, so a value can occasionally be off by several times what they show, above all where many bands cross near an edge, as in a supercell."}, "notes": ["Each mass is that of one parabolic band with as many electrons and the same conductivity or Seebeck coefficient. Those are of the electrons alone, and count the undoped crystal's own among them. The Seebeck mass is null where no such band was found.", "While one sign of carrier conducts, the coefficient depends on how the relaxation time changes with energy, and not on its length. The second set of values has scattering in proportion to the density of states, which in doped crystals missed measurements by more, nearly always falling short, and sometimes had the wrong sign. Among undoped semimetals it had the measured sign in CoSi, NbP, NbAs, TaAs and ScAs, but on r²SCAN's bands not in Fe₂VAl.", "Doping only moves the Fermi level in the static crystal's bands, which is crude at 10²¹ per cm³. Phonon drag and polarons are left out, and whether the crystal can be so doped or so heated isn't calculated."], "caution": "Some of these results are doubtful; see the notes after them.", "values": {"net_doping_per_cm3": [1e+18, 1e+19, 1e+20, 1e+21], "seebeck_coefficient_microvolt_per_K": {"300 K": [0, 0, 0, -2], "600 K": [0, -1, -1, -4], "900 K": [-1, -1, -2, -5]}, "seebeck_coefficient_with_scattering_by_density_of_states_microvolt_per_K": {"300 K": [-30, -30, -32, -2], "600 K": [-44, -44, -43, -5], "900 K": [-48, -48, -46, -10]}, "seebeck_coefficient_by_axis_microvolt_per_K": {"a": {"300 K": [-2, -2, -2, -2], "600 K": [-3, -3, -3, -4], "900 K": [-4, -4, -5, -6]}, "c": {"300 K": [92, 93, 105, null], "600 K": [129, 130, 140, null], "900 K": [152, 152, 160, null]}}, "conductivity_over_relaxation_time_1e18_per_ohm_m_s": {"300 K": [210, 210, 210, 220], "600 K": [210, 210, 210, 220], "900 K": [210, 210, 210, 220]}, "conductivity_over_relaxation_time_by_axis_1e18_per_ohm_m_s": {"a": {"300 K": [300, 300, 300, 330], "600 K": [300, 300, 310, 330], "900 K": [310, 310, 310, 330]}, "c": {"300 K": [11, 11, 8.1, null], "600 K": [12, 12, 9.6, null], "900 K": [13, 13, 11, null]}}, "undoped_seebeck_coefficient_microvolt_per_K": {"300 K": 0, "600 K": 0, "900 K": -1}, "undoped_seebeck_coefficient_with_scattering_by_density_of_states_microvolt_per_K": {"300 K": -30, "600 K": -44, "900 K": -48}, "undoped_seebeck_coefficient_by_axis_microvolt_per_K": {"a": {"300 K": -2, "600 K": -3, "900 K": -4}, "c": {"300 K": 92, "600 K": 129, "900 K": 151}}, "undoped_conductivity_over_relaxation_time_1e18_per_ohm_m_s": {"300 K": 210, "600 K": 210, "900 K": 210}, "undoped_conductivity_over_relaxation_time_by_axis_1e18_per_ohm_m_s": {"a": {"300 K": 300, "600 K": 300, "900 K": 310}, "c": {"300 K": 11, "600 K": 12, "900 K": 13}}, "undoped_carriers_of_each_sign_per_cm3": {"300 K": 2e+21, "600 K": 2e+21, "900 K": 2e+21}, "fermi_level_above_the_conduction_band_bottom_eV": {"300 K": [1.12, 1.12, 1.14, 1.44], "600 K": [1.13, 1.13, 1.15, 1.44], "900 K": [1.14, 1.14, 1.16, 1.44]}, "conductivity_mass_in_electron_masses": {"300 K": [0.49, 0.49, 0.5, 0.54], "600 K": [0.5, 0.5, 0.5, 0.54], "900 K": [0.5, 0.5, 0.5, 0.54]}, "seebeck_mass_in_electron_masses": {"300 K": [0.24, 0.24, 0.24, null], "600 K": [0.24, 0.24, 0.24, 0.23], "900 K": [0.25, 0.25, 0.24, 0.22]}, "highest_power_factor_over_relaxation_time_1e10_W_per_m_K2_s": {"300 K": null, "600 K": 0.34, "900 K": 0.62}, "doping_at_that_power_factor_per_cm3": {"300 K": null, "600 K": 9e+20, "900 K": 1e+21}, "seebeck_coefficient_at_that_power_factor_microvolt_per_K": {"300 K": null, "600 K": -4, "900 K": -5}, "overlap_of_these_bands_eV": 3.48}, "structure": {"cell": {"a": 3.966, "c": 51.938}, "sites": [["In", "3a", 0, 0, 0], ["Ga", "3a", 0, 0, 0.0508], ["Ga", "3a", 0, 0, 0.24], ["Ga", "3a", 0, 0, 0.4475], ["Ga", "3a", 0, 0, 0.6363], ["Ga", "3a", 0, 0, 0.8437], ["As", "3a", 0, 0, 0.1931], ["As", "3a", 0, 0, 0.4006], ["As", "3a", 0, 0, 0.5897], ["As", "3a", 0, 0, 0.7968]], "relaxed_in": "r²SCAN+rVV10", "starting_structure": "a calculated one from the Materials Project"}, "ground_state": {"method": "r²SCAN+rVV10", "program": "dft", "energy_above_hull_meV_per_atom": 61, "magnetic_order": "none"}, "notes_on_the_results": {"notes": ["The bands are r²SCAN's, corrected by a fit to HSE06's own levels at 35 k-points. Near the edges the fit misses a point that is left out of it by about 4 meV, on average.", "The bands have an overlap of 3.48 eV. A narrow gap or an overlap can change much with the method, and these results with it.", "The sums count the calculated bands' states within 1.2 eV of the band edges, with BoltzTraP2's limit on the Fermi function's argument (fd._FD_XMAX) set to 60. For the second set, our script finds the mean squared velocity at each energy in bins of 0.005 meV, on up to eight randomly shifted k-meshes.", "BoltzTraP2 interpolated the bands from 4,144 k-points that symmetry leaves distinct, and misses further points in and around the overlap by about 1 meV. The crystal's lattice planes lie up to 17.3 Å apart, so each k-point near a band edge was put on a line of 16 across the zone, at right angles to those planes. As a check, the sums were repeated with lines of half as many, and with a Fourier series that is smoother from one line to the next, and on a coarser mesh of the interpolated bands, each time with other random shifts. That changes the given tables of Seebeck coefficients and conductivities by 1% or less, with a coefficient's size taken as at least 86 μV/K and at most 500. Any that it changes by over 5%, or doesn't give, is null, as is an axis's coefficient wherever its conductivity is. So is any mass or power factor that rests on one, or itself changes by over 10%, or whose best doping isn't settled. The values along an axis are null wherever it conducts under 2% as well as the best, since the fit's errors of a few meV can exceed the bands' own dispersion along it.", "If the real crystal has a gap, even HSE06 may leave it too narrow or closed, since the structure was relaxed without one, which can move the bonds that set it.", "The undoped crystal's own electrons and holes change the coefficient by 10 μV/K or more up to 10²¹ per cm³ at 300 K, up to 10²¹ at 600 K and up to 10²¹ at 900 K, and the second set's often at heavier doping and lower temperature too. Those values hang on the overlap, and on giving electrons and holes the same relaxation time.", "The undoped values hang on the overlap, and the coefficient above all on the assumption that electrons and holes have the same relaxation time.", "The values without an axis are for grains of all orientations side by side. It can conduct under 5% as well along c as it does at best, so the coefficient there is of little use, and a few carriers of the other sign can set it.", "The highest power factor is sought among the dopings of 10¹⁷ to 10²¹ per cm³ that give the coefficient the carriers' own sign, and leave the Fermi level within 0.5 eV of the overlap. At 600 and 900 K its coefficient is under 100 μV/K in size, so the carriers' own conduction of heat would leave a poor thermoelectric."]}, "run_times": {"this_property": ["r²SCAN single point, 2 runs (10 atoms): 6 s (49 k-points) and 23 s (400 k-points) on 4 vCPUs (AMD EPYC).", "r²SCAN single point with band energies (10 atoms, 200 k-points, bands at 148 k-points): 13 s on 16 vCPUs (AMD EPYC).", "r²SCAN+SOC single point with band energies, 12 runs (10 atoms, 256 k-points): from 30 s (bands at 15 k-points) to 89 s (bands at 84 k-points) on 16 vCPUs (Intel Xeon), summing to 12 min.", "Gaussian-process model of a hybrid's correction to the bands, 3 runs: 1 to 2 s each on 4 vCPUs (AMD EPYC), summing to 4 s.", "HSE06+SOC single point with band energies, 3 runs (10 atoms, 25 k-points, light settings): from 6.5 min to 19 min (both of those: bands at 9 k-points) on 16 vCPUs (Intel Xeon), summing to 33 min.", "r²SCAN+SOC single point with band energies, 34 runs (10 atoms, 256 k-points): from 60 s to 5.8 min (both of those: bands at 102 k-points) on 16 vCPUs (Intel Xeon), summing to 85 min.", "BoltzTraP2, band interpolation and Boltzmann transport, 2 runs (10 atoms, 38 bands, 4,144 irreducible k-points): 3.8 to 4.0 min each on 16 vCPUs (AMD EPYC).", "BoltzTraP2, band interpolation and Boltzmann transport, 2 runs (10 atoms, 38 bands): 2.9 min (4,144 irreducible k-points) and 3.0 min (2,088 irreducible k-points) on 4 vCPUs (AMD EPYC).", "Together these used 37 vCPU-hours."]}}